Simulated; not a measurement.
{"formula": "KBaI3", "space_group": "Cmcm", "property": "effective masses", "method": {"name": "r²SCAN+rVV10 without spin–orbit coupling or phonons, as the bare bands' conductivity masses, averaged over each edge's carriers at 300 K", "program": "The DFT code and BoltzTraP2 26.3.1", "known_error": "In our tests against HSE06 with spin–orbit coupling, r²SCAN's mean masses were 8% off for the electrons of 12 semiconductors and 13% off for the holes of nine, which were mostly too light."}, "notes": ["A carrier's mass is the harmonic mean over directions.", "The distance to the next band is the least at one k-point, among the states within 0.1 eV of the edge.", "A density-of-states mass gives the effective density of states at 300 K, and can lie under the conductivity mass where a band isn't parabolic.", "Spin–orbit coupling on its heavy atoms can change the masses markedly.", "Coordinates of k are in the reciprocal axes of the conventional cell.", "The remaining notes are on the crystal's structure and ground state.", "The gap of a halide in r²SCAN+rVV10 is typically 25 to 35% too narrow, by our tests.", "With spin–orbit coupling a gap in r²SCAN+rVV10 is usually too narrow, so it needn't be nearer the real one than the gap without."], "values": {"electron_mass_mₑ": 0.76, "electron_masses_by_direction_mₑ": {"along a": 0.42, "along b": 0.96, "along c": 1.9}, "electron_density_of_states_mass_mₑ": 0.88, "effective_density_of_conduction_states_at_300_K_per_cm3": 2.1e+19, "conduction_bottom_at": "zone-boundary point k = (0, 1, 0)", "distance_to_the_next_conduction_band_eV": 0.04, "hole_mass_mₑ": 2.2, "hole_masses_by_direction_mₑ": {"along c": 1.3, "along a": 3.3, "along b": 3.3}, "hole_density_of_states_mass_mₑ": 2.0, "effective_density_of_valence_states_at_300_K_per_cm3": 6.9e+19, "valence_top_at": "Γ", "distance_to_the_next_valence_band_eV": 0.04}, "structure": {"cell": {"a": 4.861, "b": 15.57, "c": 12.283}, "sites": [["K", "4c", 0, 0.2468, 0.25], ["Ba", "4a", 0, 0, 0], ["I", "4c", 0, 0.9074, 0.25], ["I", "8f", 0, 0.3543, 0.5694]], "relaxed_in": "r²SCAN+rVV10", "starting_structure": "a guess, made by putting other elements into another crystal's structure, and relaxing or resizing it with learned potentials"}, "ground_state": {"method": "r²SCAN+rVV10", "program": "dft", "energy_above_hull_meV_per_atom": 53, "magnetic_order": "none"}, "notes_on_the_results": {"notes": ["The remaining notes are on the crystal's structure and ground state.", "Another structure of this formula, one from Alexandria in space group Pnma, lies 37 meV per atom below the crystal."]}, "run_times": {"this_property": ["r²SCAN+rVV10 single point with band energies, 5 runs (10 atoms, 24 k-points): from 12 s (bands at 30 k-points) to 42 s (bands at 320 k-points) on 16 vCPUs (Intel Xeon), summing to 2.4 min.", "r²SCAN+rVV10 single point with band energies (10 atoms, 24 k-points, bands at 10 k-points): 17 s on 4 vCPUs (Intel Xeon).", "BoltzTraP2, band interpolation and Boltzmann transport (10 atoms, 9 bands, 429 irreducible k-points): 10 s on 4 vCPUs (AMD EPYC).", "Together these used 40 vCPU-minutes."]}}